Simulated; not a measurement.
{"formula": "TiGaAl2", "space_group": "P4/mmm", "property": "relaxed structure and formation energy", "method": {"name": "r²SCAN", "program": "dft", "known_error": "On alloys and other crystals with few anions or none in our tests, it missed measured formation enthalpies by 0.05 eV per atom and volumes by 1.5% on average. Its competing phases and elements may have used any of our builds. Put on one zero, their energies agreed within 0.13 meV per atom in nine of ten, but about one magnetic run in fifty ended in another state."}, "notes": ["A learned potential took the relaxation's first steps, and DFT finished it. No distortion of lower symmetry was looked for, except any that an order of spins or orbitals brings, so the crystal may be unstable against one.", "The hull is built from a list of measured and predicted phases of these elements, in the same method. Most of those were relaxed by a learned potential and then loosely by DFT, which in a few left the potential's cell as it was.", "In our tests the cohesive energies of 22 transition metals missed by 0.4 eV per atom on average, and a compound carries its elements' errors in proportion.", "The states at the Fermi level are averaged over about 0.1 eV.", "The formation energy is relative to ω-Ti (lower in r²SCAN than its usual form), α-Ga and fcc Al."], "values": {"formation_energy_eV_per_atom": -0.393, "energy_above_hull_meV_per_atom": 48, "cohesive_energy_eV_per_atom": 4.07, "band_gap_eV": 0.0, "states_at_fermi_level_per_eV_per_atom": 0.56, "unenhanced_sommerfeld_coefficient_mJ_per_K2_per_mol_of_atoms": 1.33, "density_g_per_cm3": 4.66, "volume_Å3_per_atom": 15.29, "magnetic_order": "none", "dimensions_of_bonding": 3, "is_polar": false, "nearest_neighbours_Å": {"Ga–Al": 2.78, "Ti–Al": 2.78}, "neighbours": {"Ti": "8 Al at 2.78 Å and 4 Ga at 2.80 Å [cuboctahedron]", "Ga": "8 Al at 2.78 Å and 4 Ti at 2.80 Å [cuboctahedron]", "Al": "4 Ti at 2.78 Å, 4 Ga at 2.78 Å and 4 Al at 2.80 Å [cuboctahedron]"}, "shortest_distances_of_other_pairs_Å": {"Ti–Ti": 3.91, "Ga–Ga": 3.91}, "lowest_mixture_of_other_formulas": [{"formula": "TiAl3", "space_group": "I4/mmm", "share_of_atoms": 0.5, "formation_energy_eV_per_atom": -0.44}, {"formula": "TiGa2Al", "space_group": "I-4m2", "share_of_atoms": 0.5, "formation_energy_eV_per_atom": -0.436, "structure_is_from": "OQMD"}], "energy_above_that_mixture_meV_per_atom": 46}, "structure": {"cell": {"a": 3.955, "c": 3.91}, "sites": [["Ti", "1a", 0, 0, 0], ["Ga", "1c", 0.5, 0.5, 0], ["Al", "2e", 0, 0.5, 0.5]], "relaxed_in": "r²SCAN", "before_relaxation": {"source": "a calculated one from the Alexandria database", "space_group": "P4/mmm", "cell": {"a": 3.98, "c": 3.951}, "sites": [["Ti", "1a", 0, 0, 0], ["Ga", "1c", 0.5, 0.5, 0], ["Al", "2e", 0, 0.5, 0.5]]}}, "notes_on_the_results": {"notes": ["The crystal lies 48 meV per atom above another structure of this formula, one from OQMD in space group I4/mmm. That structure has a formation energy of −0.440 eV per atom and 15.6 Å³ per atom, and is listed with 4 atoms in its primitive cell. On its own mesh of k-points, that structure's gap is zero in r²SCAN.", "No lower state came from starting with parallel or opposed spins."]}, "run_times": {"relaxation_and_ground_state": ["The learned potential PET-MAD, first guess at the structure, which DFT may not use (4 atoms): 13 s on 4 vCPUs (Intel Xeon).", "r²SCAN single point, 11 runs: from 7 s (4 atoms, 500 k-points, light settings) to 15 s (8 atoms, 320 k-points, spin-polarised, light settings) on 4 vCPUs (Intel Xeon), summing to 1.8 min.", "r²SCAN relaxation (4 atoms, 588 k-points, 5 steps): 13 s on 4 vCPUs (Intel Xeon).", "r²SCAN relaxation (4 atoms, 3,528 k-points, 6 steps): 11 s on 16 vCPUs (Intel Xeon).", "r²SCAN single point with band energies (4 atoms, 686 k-points, bands at 307 k-points): 13 s on 4 vCPUs (Intel Xeon).", "Together these used 13 vCPU-minutes."]}}